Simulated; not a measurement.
{"formula": "Na3SrB5O10", "space_group": "P-1", "property": "elastic stiffness", "method": {"name": "r²SCAN, from the stresses under strains of about 1% with the atoms relaxed, at 0 K", "program": "dft", "known_error": "In our tests of r²SCAN on semiconductors and insulators without moments, the bulk modulus was typically 6% from the measured one (167 crystals), and the shear modulus 4%, mostly too high (57)."}, "notes": ["The constants are the independent ones, in Voigt's notation, with x along a and y in the plane of a and b.", "The first three moduli are a polycrystal's, as Hill's means of Reuss's and Voigt's bounds, and they give the sound speeds and the Debye temperature. The hydrostatic bulk modulus is a single crystal's, in the limit of zero pressure. The minimum conductivity is Cahill's estimate of what vibrations alone would carry in the same solid fully disordered, at high temperature, and isn't the crystal's.", "An elastically stable crystal can still have unstable vibrations.", "The remaining notes are on the crystal's structure and ground state.", "The gap in r²SCAN is typically 20 to 30% too narrow, by our tests."], "caution": "Some of these results are doubtful; see the notes after them.", "structure": {"cell": {"a": 7.265, "b": 7.565, "c": 9.702, "alpha": 80.89, "beta": 70.58, "gamma": 61.78}, "sites": [["Na", "2i", 0.1526, 0.4959, 0.3359], ["Na", "2i", 0.2058, 0.2822, 0.9479], ["Na", "2i", 0.2777, 0.0161, 0.6147], ["Sr", "2i", 0.213, 0.9475, 0.2751], ["B", "2i", 0.139, 0.6763, 0.5802], ["B", "2i", 0.1603, 0.7496, 0.046], ["B", "2i", 0.3032, 0.6261, 0.7865], ["B", "2i", 0.3874, 0.335, 0.636], ["B", "2i", 0.4919, 0.7713, 0.8774], ["O", "2i", 0.0127, 0.7944, 0.4981], ["O", "2i", 0.0212, 0.7781, 0.1799], ["O", "2i", 0.1579, 0.6512, 0.9376], ["O", "2i", 0.1708, 0.7504, 0.6876], ["O", "2i", 0.2341, 0.4675, 0.564], ["O", "2i", 0.3205, 0.8195, 0.0108], ["O", "2i", 0.3348, 0.1995, 0.1427], ["O", "2i", 0.4091, 0.4122, 0.7479], ["O", "2i", 0.4706, 0.6883, 0.7697], ["O", "2i", 0.4945, 0.8573, 0.3959]], "relaxed_in": "r²SCAN", "starting_structure": "a measured one from the Crystallography Open Database"}, "values": {"bulk_modulus_GPa": 56.0, "shear_modulus_GPa": 22.9, "young_modulus_GPa": 60.4, "poisson_ratio": 0.32, "elastically_stable": true, "elastic_constants_GPa": {"C11": 105, "C12": 47.0, "C13": 45.8, "C22": 73.6, "C23": 34.1, "C33": 105, "C44": 27.5, "C55": 33.8, "C66": 21.4, "C14": 7.0, "C15": -0.2, "C16": 11.8, "C24": 6.6, "C25": 8.2, "C26": -3.6, "C34": 15.3, "C35": 17.8, "C36": 11.5, "C45": 8.9, "C46": 9.7, "C56": 9.9}, "density_g_per_cm3": 2.78, "hydrostatic_bulk_modulus_GPa": 52.2, "bulk_modulus_bounds_GPa": [52.2, 59.7], "shear_modulus_bounds_GPa": [18.7, 27.0], "universal_anisotropy_index": 2.3, "bulk_over_shear_modulus": 2.45, "young_moduli_along_x_y_z_GPa": [55.2, 40.8, 71.5], "linear_compressibilities_along_x_y_z_per_TPa": [2.15, 10.3, 6.76], "longitudinal_sound_speed_km_per_s": 5.58, "transverse_sound_speed_km_per_s": 2.87, "mean_sound_speed_km_per_s": 3.21, "debye_temperature_K": 422, "minimum_lattice_thermal_conductivity_W_per_m_K": 1.2}, "ground_state": {"method": "r²SCAN", "program": "dft", "energy_above_hull_meV_per_atom": 0, "magnetic_order": "none"}, "notes_on_the_results": {"notes": ["The crystal is so anisotropic that its polycrystal's shear modulus, and what follows from that, is only a rough guide."]}, "run_times": {"this_property": ["r²SCAN relaxation in a fixed cell for the elastic constants, 13 runs (38 atoms, 48 k-points): from 23 s (3 steps) to 46 s (6 steps) on 16 vCPUs (AMD EPYC), summing to 7.7 min."]}}